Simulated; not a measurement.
{"formula": "CaFeF5", "space_group": "C2/c", "property": "refractive index and optical absorption", "method": {"name": "r²SCAN+U by independent particles, moved to HSE06's gap, without excitons, local fields, phonons or spin–orbit coupling", "program": "dft", "known_error": "We have no test on magnets, and in our tests on 54 other crystals with direct gaps over 1.2 eV, it missed the refractive index measured below the gap by 3% on average."}, "notes": ["In a magnet one shift for all transitions is crude, and those within an ion's own shell, which colour many such crystals, are missing.", "The onsets share the error of HSE06's gap. In our tests on 44 magnetic insulators of 3d metals, HSE06 missed the measured gap, mostly an edge of absorption, by 0.7 eV on average, and was usually too wide.", "The remaining notes are on the crystal's structure and ground state.", "In our tests on five chlorides and bromides, the gap in r²SCAN with a U was up to 1.5 eV too narrow. We have tested no fluoride, whose gap may be several eV too narrow.", "r²SCAN+U can choose the wrong magnetic order, or give one to a crystal that really has none."], "caution": "Some of these results are doubtful; see the notes after them.", "values": {"refractive_index_at_long_wavelengths": 1.47, "electronic_permittivity": 2.17, "refractive_index_at_589_nm": 1.49, "refractive_index_at_589_nm_by_polarisation": {"along c": 1.47, "along b": 1.48, "perpendicular to the bc plane": 1.51}, "birefringence_at_long_wavelengths": 0.038, "birefringence_at_589_nm": 0.042, "abbe_number": 47, "onset_of_direct_absorption_at_1_per_μm_eV": 5.75, "onset_above_band_gap_eV": 0.77, "onset_of_direct_absorption_at_10_per_μm_eV": 6.18, "direct_absorption_at_589_nm_per_μm": 0, "efficiency_of_an_ideal_solar_cell_0.5_μm_thick_by_direct_absorption_percent": 0.0}, "structure": {"cell": {"a": 9.029, "b": 6.488, "c": 7.648, "beta": 115.16}, "sites": [["Ca", "4e", 0, 0.4553, 0.25], ["Fe", "4a", 0, 0, 0], ["F", "4e", 0, 0.0782, 0.25], ["F", "8f", 0.0126, 0.2965, 0.9706], ["F", "8f", 0.2303, 0.022, 0.6191]], "relaxed_in": "r²SCAN+U (U = 2.5 eV on Fe)", "starting_structure": "a calculated one from the Materials Project"}, "ground_state": {"method": "r²SCAN+U", "program": "dft", "energy_above_hull_meV_per_atom": 17, "magnetic_order": "antiferromagnetic"}, "notes_on_the_results": {"notes": ["Every transition is moved up by 1.33 eV, which makes the least direct gap 4.98 eV, as in HSE06. That is also its band gap.", "The transition across r²SCAN+U's least direct gap is weak: its Kane energy 2|p|²/m is 0.01 eV, as a mean over polarisations. That is summed over the 2 transitions within about 0.03 eV of the lowest. The first transition at that point whose mean Kane energy is 1 eV or more lies 1.70 eV higher.", "Direct absorption that is under 1 per μm, but can still matter in a thick piece, begins at the least direct gap of 4.98 eV.", "Some polarisation reaches 1 per μm at 5.01 eV, but from 5.03 to 5.73 eV none does, and only at 5.86 eV do they all. The first polarisation lies at 5° from c and the last nearly perpendicular to the bc plane, 88° apart. In between, the strongest absorption falls back to 0.00 per μm, at 5.64 eV.", "Up to 12 eV, the mean ε₂, smoothed by 0.1 eV, has 6 peaks, of which the lowest in energy and the most prominent are 1.9 at 6.4 eV, 1.5 at 6.8 eV, 1.3 at 8.5 eV and 1.3 at 9.0 eV.", "A weaker band lies below the main absorption, and the onset at 1 per μm may be either's."]}, "run_times": {"this_property": ["HSE06 single point with band energies (28 atoms, 18 k-points, bands at 10 k-points, spin-polarised): 2.3 min on 16 vCPUs (Intel Xeon).", "r²SCAN+U single point with independent-particle optics (28 atoms, 105 k-points, 248 bands, k·p interpolation between the k-points, spin-polarised): 2.7 min on 16 vCPUs (AMD EPYC).", "r²SCAN+U single point with independent-particle optics (28 atoms, 105 k-points, 1 k-point for the optics, 89 empty bands, spin-polarised): 84 s on 16 vCPUs (AMD EPYC).", "Together these used 1.7 vCPU-hours."]}}